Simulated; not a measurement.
{"formula": "Cu2P2O7", "space_group": "C2/m", "property": "electronic permittivity and Born charges", "method": {"name": "HSE06 perturbation theory, with the ions held, on the structure from r²SCAN, in its magnetic order", "program": "dft", "known_error": "In our tests of HSE06 on 15 magnetic insulators, beside four in which it gave no value or didn't finish, the electronic permittivity was typically 6% from the measured one, and no crystal's mean error was much over 10%, except in two compounds of Eu, whose values were 20 and 51% too high."}, "notes": ["The indices and the reflectance, at normal incidence, hold well below the gap and above the vibrations, and the polarisability is by Clausius and Mossotti's relation. A single permittivity is a mean over directions, and the single index and the reflectance follow from the mean electronic permittivity. The principal indices are listed lowest first, and the birefringence is their spread.", "Tensors have x along a and y in the plane of a and b, and a Born tensor is that of the atom at its site's listed position, with a row for each direction of the field. An element's sites are numbered in the structure's order.", "The structure's stability wasn't tested in HSE06.", "The remaining notes are on the crystal's structure and ground state.", "r²SCAN can choose the wrong magnetic order, or give one to a crystal that really has none."], "caution": "The crystal's structure or ground state is in some doubt; see the notes after the results.", "values": {"electronic_permittivity": 3.1, "refractive_index": 1.76, "principal_refractive_indices": [1.665, 1.794, 1.819], "birefringence": 0.153, "reflectance_below_the_gap": 0.076, "electronic_polarisability_Å3_per_formula_unit": 11.9, "electronic_permittivity_tensor": [[2.88, 0, 0.19], [0, 3.31, 0], [0.19, 0, 3.11]], "born_charges_e": [{"site": "Cu", "mean": 2.23, "tensor": [[1.92, 0, 0.27], [0, 2.65, 0], [0.34, 0, 2.12]]}, {"site": "P", "mean": 4.03, "tensor": [[4.02, 0, 0.14], [0, 3.86, 0], [-0.13, 0, 4.2]]}, {"site": "O1", "mean": -2.03, "tensor": [[-3.86, 0, 0.78], [0, -0.98, 0], [0.76, 0, -1.26]]}, {"site": "O2", "mean": -1.82, "tensor": [[-1.4, 0, -0.76], [0, -1.61, 0], [-0.67, 0, -2.45]]}, {"site": "O3", "mean": -1.71, "tensor": [[-1.31, 0.02, -0.02], [0, -2.2, 0.71], [0.04, 0.79, -1.62]]}]}, "structure": {"cell": {"a": 6.947, "b": 8.122, "c": 4.576, "beta": 110.08}, "sites": [["Cu", "4g", 0, 0.3118, 0], ["P", "4i", 0.199, 0, 0.4085], ["O", "2c", 0, 0, 0.5], ["O", "4i", 0.3786, 0, 0.7223], ["O", "8j", 0.2018, 0.1551, 0.2275]], "relaxed_in": "r²SCAN", "starting_structure": "a calculated one from the Materials Project"}, "ground_state": {"method": "r²SCAN", "program": "dft", "energy_above_hull_meV_per_atom": 0, "magnetic_order": "antiferromagnetic"}, "notes_on_the_results": {"notes": ["The remaining notes are on the crystal's structure and ground state.", "Without a U, the gap in r²SCAN of a compound with moments on an open d shell can be several times too narrow."]}, "run_times": {"this_property": ["HSE06 single point (22 atoms, 20 k-points, spin-polarised): 24 s on 16 vCPUs (AMD EPYC).", "HSE06 DFPT permittivity and Born charges with their ground state (22 atoms, 20 k-points, spin-polarised): 13 min on 32 vCPUs (AMD EPYC).", "Together these used 7.1 vCPU-hours."]}}